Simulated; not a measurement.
{"formula": "Cu2SiSe3", "space_group": "Cc", "property": "point defect", "of": {"defect": "F on Se's site", "site": ["Se", "4a", 0.3828, 0.4152, 0.1217]}, "method": {"name": "HSE06 supercell at one k-point, with the atoms held where r²SCAN left them after a search in PBEsol, and corrected for its size", "program": "VASP 6.6.1, with our DFT code for the band gap and the permittivities, and pydefect 0.10.1 for the correction", "known_error": "Twenty donors' levels were 0.13 eV from measured ones on average, but the eight deeper than 0.1 eV were 0.3 off and the worst 1.2."}, "notes": ["Only the nearest neighbours are listed, so longer bonds may be left out.", "The remaining notes are on the crystal's structure and ground state.", "r²SCAN puts Cu's and Ag's filled d levels too high, so such a compound's gap is typically 0.6 to 1.1 eV too narrow, and can close."], "structure": {"cell": {"a": 6.676, "b": 11.727, "c": 6.681, "beta": 108.48}, "sites": [["Cu", "4a", 0, 0.0867, 0], ["Cu", "4a", 0.0088, 0.2548, 0.5013], ["Si", "4a", 0.0262, 0.4151, 0.0227], ["Se", "4a", 0.3828, 0.4152, 0.1217], ["Se", "4a", 0.3876, 0.0786, 0.143], ["Se", "4a", 0.3875, 0.2418, 0.6251]], "relaxed_in": "r²SCAN", "starting_structure": "a calculated one from the Materials Project"}, "values": {"host_band_gap_eV": 1.4, "stable_charges": [1, -1], "transition_levels": [{"charges": "+1/-1", "above_valence_band_eV": 0.95, "below_conduction_band_eV": 0.45}]}, "ground_state": {"method": "r²SCAN", "program": "our DFT code", "energy_above_hull_meV_per_atom": 19, "magnetic_order": "none"}, "notes_on_the_results": {"notes": ["Charges from +1 to −1 were calculated, in a supercell of 48 atoms whose images lie 10.2 Å apart. There, at one mean-value k-point, away from Γ, VASP relaxed eleven defect structures with PBEsol, and then, with r²SCAN, the best at each charge that the defect held. A relaxation stops, often at its first step in the second functional, once it is predicted to gain under 4 meV more in the first or 8 meV in the second, and that gain is counted. One that runs out of steps may have up to 50 meV left. The size correction (after Kumagai and Oba) uses a static permittivity of 11.2 to 13.8 by axis. Of three sites it is on the one that is lowest at a charge of +1, by 0.01 and 0.30 eV in PBEsol. Its other charges were started only there, and on another site its levels may differ.", "VASP then ran HSE06 on two of the defect's structures and on the perfect cell, with the atoms held. Those are the states that were stable in r²SCAN or might become so, and the hybrid hasn't tested any other charge. The valence-band top is the perfect cell's highest level, moved by r²SCAN's step from its k-point to the true top, and the gap of 1.4 eV is HSE06's by our DFT code.", "As the Fermi level rises through the gap, the defect's charge goes from +1 to −1. (+1/−1) lies 0.95 eV above the valence-band top and 0.45 eV below the conduction-band bottom. It takes more than one electron at once (negative U), and there the charge 0 lies 0.43 eV higher by a hydrogen-like estimate.", "Counting from the valence-band top, the study from r²SCAN's energies, in the same gap, has (+1/−1) at 0.89 eV.", "At a charge of +1, it has 1 Si at 1.61 Å, where Se had 1 Si at 2.26 Å and 3 Cu at 2.40 Å, and lies 0.8 Å off the site. At a charge of −1, it has 1 Si at 1.64 Å, where Se had 1 Si at 2.26 Å and 3 Cu at 2.40 Å, and lies 1.1 Å off the site, and one Si atom has moved 1.3 Å towards the defect's site."]}, "run_times": {"this_property": ["Our DFT code, r²SCAN single point (12 atoms, 36 k-points): 16 s on 4 vCPUs (AMD EPYC).", "Our DFT code, HSE06 single point with band energies (12 atoms, 4×4×4 k-mesh, bands at 1 k-point): 2.0 min on 16 vCPUs (AMD EPYC).", "Our DFT code, r²SCAN single point with band energies (12 atoms, 80 k-points, bands at 4 k-points): 26 s on 4 vCPUs (AMD EPYC).", "Our DFT code, r²SCAN DFPT Γ-point phonons, permittivity and Born charges with their ground state (12 atoms, 180 k-points, 180-point k-mesh for the density and further k-points of its own for the field's response): 3.1 min on 16 vCPUs (AMD EPYC).", "pydefect, finite-size charge corrections, 15 runs: 2 to 3 s each on 4 vCPUs (AMD EPYC), summing to 35 s.", "Its runs, timed or not, include those on the perfect crystal, and the semilocal search for the defect's structures."]}}